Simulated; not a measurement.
{"formula": "C14H8Cl2N2O4", "space_group": "P-1", "property": "band gap", "method": {"name": "HSE06, without phonons or spin–orbit coupling, but for the values that name the coupling", "program": "dft", "known_error": ""}, "notes": ["HSE06's band edges were sought on its k-mesh, at points where the ground state's bands lie at or near their edges, and where its own levels pointed to a narrower gap. So a place that symmetry doesn't fix is usually taken from those bands, and is only rough.", "Coordinates of k are in the reciprocal axes of the conventional cell."], "structure": {"cell": {"a": 3.697, "b": 7.829, "c": 22.041, "alpha": 93.66, "beta": 96.64, "gamma": 91.14}, "sites": [["C", "2i", 0.0216, 0.047, 0.4385], ["C", "2i", 0.033, 0.945, 0.9374], ["C", "2i", 0.1165, 0.5988, 0.7712], ["C", "2i", 0.1359, 0.1685, 0.0245], ["C", "2i", 0.1448, 0.8395, 0.5194], ["C", "2i", 0.1731, 0.882, 0.461], ["C", "2i", 0.1693, 0.1197, 0.9649], ["C", "2i", 0.1844, 0.4607, 0.8058], ["C", "2i", 0.1801, 0.5924, 0.7091], ["C", "2i", 0.3208, 0.3107, 0.779], ["C", "2i", 0.3183, 0.4486, 0.6823], ["C", "2i", 0.4205, 0.9705, 0.2765], ["C", "2i", 0.3929, 0.3054, 0.7167], ["C", "2i", 0.4992, 0.9669, 0.2154], ["H", "2i", 0.0111, 0.713, 0.7925], ["H", "2i", 0.1329, 0.4646, 0.8533], ["H", "2i", 0.1188, 0.7007, 0.6817], ["H", "2i", 0.3157, 0.0839, 0.2983], ["H", "2i", 0.317, 0.1738, 0.8846], ["H", "2i", 0.3469, 0.8315, 0.3805], ["H", "2i", 0.37, 0.4419, 0.635], ["H", "2i", 0.4583, 0.0778, 0.1887], ["O", "2i", 0.045, 0.0753, 0.385], ["O", "2i", 0.0732, 0.909, 0.8837], ["O", "2i", 0.3314, 0.784, 0.4225], ["O", "2i", 0.3216, 0.2196, 0.9295], ["N", "2i", 0.3804, 0.1712, 0.812], ["N", "2i", 0.4686, 0.8369, 0.3095], ["Cl", "2i", 0.2885, 0.3664, 0.0556], ["Cl", "2i", 0.3102, 0.6517, 0.5452]], "relaxed_in": "r²SCAN+rVV10", "starting_structure": "a measured one from the Crystallography Open Database"}, "values": {"band_gap_eV": 2.2, "gap_type": "indirect", "valence_top_at": "near k = (−0.31, 0.5, 0.47)", "conduction_bottom_at": "near k = (0.12, 0.01, 0.38)", "least_direct_gap_eV": 2.24, "least_direct_gap_at": "near k = (0.25, −0.49, 0.25)", "band_gap_with_spin_orbit_eV": 2.2}, "ground_state": {"method": "r²SCAN+rVV10", "program": "dft", "energy_above_hull_meV_per_atom": 333, "band_gap_eV": 1.4, "magnetic_order": "none"}, "notes_on_the_results": {"notes": ["Spin–orbit coupling doesn't change the gap in r²SCAN on this structure, and so is taken not to change HSE06's."]}, "run_times": {"this_property": ["HSE06 single point with band energies (60 atoms, 21 k-points, bands at 10 k-points): 1.7 min on 32 vCPUs (Intel Xeon).", "r²SCAN single point, 2 runs (60 atoms): 12 s (72 k-points) and 13 s (18 k-points) on 16 vCPUs.", "r²SCAN single point with band energies, 2 runs (60 atoms, 18 k-points): 21 s (bands at 45 k-points) and 97 s (bands at 74 k-points) on 16 vCPUs (Intel Xeon).", "r²SCAN+SOC single point with band energies (60 atoms, 18 k-points, with a search for the band edges over many further k-points): 3.0 min on 16 vCPUs (Intel Xeon).", "Together these used 2.3 vCPU-hours.", "Of these, the runs added for a study of the band edges with spin–orbit coupling (methods run: r²SCAN, r²SCAN+SOC) used 86 vCPU-minutes.", "A calculation may also rest on runs that weren't added for it."]}}